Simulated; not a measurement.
{"formula": "MgCuBi", "space_group": "F-43m", "property": "thermal expansion", "method": {"name": "the quasi-harmonic approximation to first order (Grüneisen's relation), by finite displacements in r²SCAN", "program": "The DFT code for the forces and stresses, with our own scripts for the phonons and their sums", "known_error": "In our test of r²SCAN on 24 metals, mostly elements, the mean coefficient near 300 K was typically 10% from the measured one, and nine in ten were within 27%."}, "notes": ["The phonons are frozen waves at 2 special wavevectors, in supercells of up to 12 atoms, with the crystal pulled and pushed by up to 0.8%.", "The modes and the stiffness are kept as at 0 K, so above 300 K a real crystal's coefficient usually rises further than these do.", "The full quasi-harmonic approximation, which lets the crystal soften as it swells, is no surer than the first order. Here the full approximation takes each frequency as a straight line in the strain. In our test on seven cubic crystals, a fifth to a third of its rise over the first-order value came from that simplification.", "In our test, a finer set of wavevectors typically moved the Grüneisen parameter of a group of modes by under 0.1, but by up to 0.4, and its mean frequency by up to 6%.", "The listed modes are at the volume of 0 K, and their Grüneisen parameters are for pressure from all sides. A single mode's is less sure than a group's, above all at a low frequency.", "Left out are defects, melting and other changes of phase, and any anharmonicity beyond the modes' shift with strain.", "A mean coefficient is over the directions, and at one temperature unless a range is named. The bulk moduli are Reuss's bound. Those at 0 and 300 K are the static lattice's at those temperatures' volumes, so they have only the softening that comes from swelling. The modes are grouped by frequency, and their Grüneisen parameters are weighted by heat capacity. Those, the thermal pressures and any compliances are at the volume of 0 K with zero-point motion, and the mean coefficient is the thermal pressure over three times the modulus there.", "Wavevectors q are in the reciprocal axes of the conventional cell.", "The vibrations are calculated without spin–orbit coupling, which can shift them with such heavy atoms."], "caution": "Some of these results are doubtful; see the notes after them.", "structure": {"cell": {"a": 6.36}, "sites": [["Mg", "4a", 0, 0, 0], ["Cu", "4c", 0.25, 0.25, 0.25], ["Bi", "4b", 0.5, 0.5, 0.5]], "relaxed_in": "r²SCAN", "starting_structure": "a calculated one from the Materials Project"}, "values": {"mean_linear_expansion_at_300_K_1e-6_per_K": 17.6, "mean_linear_expansion_by_temperature_1e-6_per_K": {"100 K": 12.9, "200 K": 16.7, "300 K": 17.6, "400 K": 18.0, "500 K": 18.2, "700 K": 18.4, "1000 K": 18.5, "1300 K": null}, "mean_linear_expansion_from_300_to_1000_K_1e-6_per_K": 18.3, "fully_quasi_harmonic_expansion_at_300_K_1e-6_per_K": 19.5, "electrons_part_of_expansion_1e-6_per_K": 0.1, "mean_gruneisen_parameter_at_300_K": 1.79, "mean_frequency_by_third_of_the_modes_cm-1": {"lowest": 69, "middle": 130, "highest": 201}, "gruneisen_parameter_by_third_of_the_modes": {"lowest": 1.3, "middle": 2.1, "highest": 2.0}, "part_of_mean_expansion_by_third_of_the_modes_1e-6_per_K": {"lowest": 4.3, "middle": 6.8, "highest": 6.4}, "thermal_pressure_at_300_K_MPa_per_K": 3.3, "zero_point_swelling_percent_of_volume": 0.56, "volume_at_300_K_Å3_per_atom": 21.81, "density_at_300_K_g_per_cm3": 7.53, "static_bulk_modulus_GPa": 64, "bulk_modulus_at_0_K_GPa": 63, "bulk_modulus_at_300_K_GPa": 60, "heat_capacity_at_constant_pressure_at_300_K_J_per_K_mol_atoms": 24.8, "specific_heat_at_300_K_J_per_g_K": 0.25, "electrons_part_of_heat_capacity_J_per_K_mol_atoms": 0.1, "calculated_wavevectors": [{"at": "q = (1/4, 1/4, 1/4)", "percent_of_zone": 25.0, "modes_as_cm-1_and_gruneisen_parameter": [[39, 1.2], [39, 1.2], [78, 1.6], [133, 2.2], [133, 2.2], [137, 1.9], [193, 2.07], [193, 2.07], [216, 1.81]]}, {"at": "q = (3/4, 1/4, 1/4)", "percent_of_zone": 75.0, "modes_as_cm-1_and_gruneisen_parameter": [[62, 1.1], [73, 1.2], [88, 1.5], [122, 1.9], [122, 2.1], [144, 2.1], [197, 2.05], [199, 2.13], [208, 1.94]]}]}, "ground_state": {"method": "r²SCAN", "program": "dft", "energy_above_hull_meV_per_atom": 29, "magnetic_order": "none"}, "notes_on_the_results": {"notes": ["The wavevectors were chosen by the learned potentials PET-OMAD and PET-MAD, which give 21.1 and 20.7 × 10⁻⁶/K for the mean coefficient at 300 K, on structures that the potentials relaxed and DFT didn't. In our tests such a set typically missed a denser one's mean coefficient by 1%, and one time in ten by 4%.", "By 1300 K its mean length has changed by over 1.7%, beyond which this first-order theory isn't trusted. At face value, and if the crystal stays solid, its mean coefficient is 18.6 × 10⁻⁶/K at 1300 K, which isn't counted as a result.", "No mode at these wavevectors has a negative Grüneisen parameter.", "In DFT the crystal has no imaginary mode at the wavevectors that were calculated for these numbers, near the volume that zero-point motion gives it. The electrons are smeared by 0.25 eV, which can hide an instability that comes from states near the Fermi level. The crystal is stable throughout the zone in the learned potentials PET-OMAD, PET-MAD and PET-OMat, on structures that the potentials relaxed and DFT didn't.", "A separate calculation of its harmonic spectrum, by frozen waves, found no imaginary mode at its own wavevectors."]}, "run_times": {"this_property": ["The learned potential PET-OMAD, relaxation, and quasi-harmonic phonons in supercells (3-atom unit cell): 22 s on 4 vCPUs (Intel Xeon).", "The learned potential PET-MAD, relaxation, and quasi-harmonic phonons in supercells (3-atom unit cell): 25 s on 4 vCPUs (Intel Xeon).", "The learned potential PET-OMat, relaxation, and quasi-harmonic phonons in supercells (3-atom unit cell): 22 s on 4 vCPUs (Intel Xeon).", "r²SCAN single point, 6 runs (3 atoms, 13×13×13 k-mesh): 8 to 22 s each on 4 vCPUs, summing to 80 s.", "r²SCAN single point, 18 runs (12 atoms): from 8 s (128 k-points) to 33 s (120 k-points) on 16 vCPUs, summing to 4.5 min.", "Together these used 83 vCPU-minutes."]}}